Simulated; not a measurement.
{"formula": "Cs2BaIn2I6", "space_group": "C2/m", "property": "electric field gradients and quadrupole couplings", "method": {"name": "r²SCAN+rVV10", "program": "dft", "known_error": "In our tests on 74 crystals, 83 quadrupole couplings of various elements lay typically 10% from the measured ones, and within 25% four times in five, though small ones can be far off."}, "notes": ["The gradients are for atoms at rest. Vzz is the tensor's principal value of largest size. A coupling is the size of eQVzz/h, for the isotope's tabulated quadrupole moment Q (Stone, IAEA, INDC(NDS)-0833, 2021). A site's number counts its element's sites in the structure's order.", "Spin–orbit coupling is left out, which can move the gradients at and beside In and I. In our tests it moved some heavy elements' by next to nothing, and Bi's in Bi₂Se₃ by over half.", "The remaining notes are on the crystal's structure and ground state.", "The gap of a halide in r²SCAN+rVV10 is typically 25 to 35% too narrow, by our tests."], "caution": "Some of these results are doubtful; see the notes after them.", "structure": {"cell": {"a": 16.162, "b": 8.671, "c": 8.53, "beta": 108.37}, "sites": [["Cs", "4i", 0.287, 0, 0.8029], ["Ba", "2a", 0, 0, 0], ["In", "4i", 0.3963, 0, 0.4443], ["I", "4i", 0.189, 0, 0.3261], ["I", "8j", 0.0969, 0.2574, 0.815]], "relaxed_in": "r²SCAN+rVV10", "starting_structure": "a calculated one from the Alexandria database"}, "values": {"sites": {"Cs": {"Vzz_1e21_V_per_m2": -3.61, "asymmetry": 0.61, "isotope": "133Cs", "quadrupole_coupling_size_MHz": 0.299, "highest_NQR_line_MHz": 0.062}, "Ba": {"Vzz_1e21_V_per_m2": -2.75, "asymmetry": 0.82, "isotope": "137Ba", "quadrupole_coupling_size_MHz": 15.7, "highest_NQR_line_MHz": 8.68}, "In": {"Vzz_1e21_V_per_m2": 4.62, "asymmetry": 0.78, "isotope": "115In", "quadrupole_coupling_size_MHz": 86.3, "highest_NQR_line_MHz": 13.7}, "I1": {"Vzz_1e21_V_per_m2": 17.0, "asymmetry": 0.23, "Vzz_axis": "towards a neighbouring In", "isotope": "127I", "quadrupole_coupling_size_MHz": 283, "highest_NQR_line_MHz": 84.0}, "I2": {"Vzz_1e21_V_per_m2": 20.9, "asymmetry": 0.2, "Vzz_axis": "towards a neighbouring In", "isotope": "127I", "quadrupole_coupling_size_MHz": 348, "highest_NQR_line_MHz": 104}}}, "ground_state": {"method": "r²SCAN+rVV10", "program": "dft", "energy_above_hull_meV_per_atom": 110, "magnetic_order": "none"}, "notes_on_the_results": {"notes": ["By Löwdin's projections, I1's p orbital along the axis of Vzz holds 1.68 electrons, and the two across it 1.85 each on average; I2's p orbital along the axis of Vzz holds 1.66 electrons, and the two across it 1.84 each on average. These counts move charge from anions to cations, so they compare only between sites with like neighbours, and to about 0.03 electron. In our tests an imbalance of under 0.2 electron followed the gradient poorly.", "Where the asymmetry is near 1, Vzz's sign and axis say little."]}, "run_times": {"this_property": ["r²SCAN+rVV10 single point with electric field gradients (11 atoms, 75 k-points): 19 s on 16 vCPUs (Intel Xeon).", "r²SCAN+rVV10 single point (11 atoms, 75 k-points): 22 s on 16 vCPUs (Intel Xeon).", "Together these used 11 vCPU-minutes."]}}